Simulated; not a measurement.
{"formula": "Ba5SnTe6", "space_group": "C2/m", "property": "point defect", "of": {"defect": "Ba on Sn's site"}, "method": {"name": "DD-RSH-CAM supercell at one k-point, with the atoms held where r²SCAN+rVV10 left them after a search in PBEsol, and corrected for its size", "program": "VASP 6.6.1, with our DFT code for the band gap and the permittivities, and pydefect 0.10.1 for the correction"}, "notes": ["Charges from +2 to −2 were calculated, in a supercell of 48 atoms whose images lie 12.9 Å apart. There, at one mean-value k-point, away from Γ, VASP relaxed 17 defect structures with PBEsol, and then, with r²SCAN+rVV10, the best at each charge that the defect held. A relaxation stops, often at its first step in the second functional, once it is predicted to gain under 4 meV more in the first or 8 meV in the second, and that gain is counted. One that runs out of steps may have up to 50 meV left. The size correction (after Kumagai and Oba) uses a static permittivity of 24 to 33 by axis.", "An electron that might trap itself beside it wasn't sought.", "The remaining notes are on the crystal's structure and ground state.", "The gap in r²SCAN+rVV10 is typically 20 to 30% too narrow, by our tests.", "With spin–orbit coupling a gap in r²SCAN+rVV10 is usually too narrow, so it needn't be nearer the real one than the gap without."], "caution": "Some of these results are doubtful; see the notes after them.", "values": {"stable_charges": null, "transition_levels": null}, "structure": {"cell": {"a": 8.472, "b": 14.67, "c": 8.472, "beta": 109.51}, "sites": [["Ba", "2a", 0, 0, 0], ["Ba", "4g", 0, 0.3315, 0], ["Ba", "4h", 0, 0.1661, 0.5], ["Sn", "2d", 0, 0.5, 0.5], ["Te", "4i", 0.2618, 0, 0.7429], ["Te", "8j", 0.2403, 0.34, 0.7414]], "relaxed_in": "r²SCAN+rVV10", "starting_structure": "a calculated one from the Alexandria database"}, "ground_state": {"method": "r²SCAN+rVV10", "program": "our DFT code", "energy_above_hull_meV_per_atom": 37, "magnetic_order": "none"}, "notes_on_the_results": {"notes": ["VASP then ran DD-RSH-CAM on two of the defect's structures and on the perfect cell, with the atoms held. Those are the states that were stable in r²SCAN or might become so, and the hybrid hasn't tested any other charge. The valence-band top is the perfect cell's highest level, moved by r²SCAN's step from its k-point to the true top, and the gap of 2.5 eV is DD-RSH-CAM's by our DFT code. These values leave out spin–orbit coupling, which narrows the ground state's gap by 0.13 eV. DD-RSH-CAM's share of exact exchange falls from 100% at short range to 15% at long range, which is the inverse of the crystal's electronic permittivity, and is half way between at 0.4 Å.", "Its levels in DD-RSH-CAM aren't settled, since at a charge of +1 a carrier has a wide orbital, which in so small a cell gains up to 0.2 eV too much by exchange with itself.", "Counting from the valence-band top, the study from r²SCAN+rVV10's energies, in HSE06's gap of 2.3 eV, has (+1/0) at 0.27 eV. That puts (+1/0) 2.02 eV below HSE06's conduction-band bottom. That study's energy at a charge of +1 isn't plain r²SCAN's, whose self-interaction tends to spread a carrier. The trapped hole's energy is taken from its orbital, as calculated in the same structure without that carrier. Not all of that study's levels are settled.", "These further numbers aren't settled. By DD-RSH-CAM's own states, at +1 and 0, (+1/0) lies 0.35 eV above the valence-band top. The energy of so spread a hole depends on the cell. At its one k-point, the perfect crystal's highest filled level lies 0.00 eV below the valence-band top, and the hole gains up to 0.22 eV by exchange with itself."], "on_the_method": {"known_error": "This sort of defect wasn't checked systematically, but donors' levels deeper than 0.1 eV were 0.4 eV from measured ones on average, and anion vacancies' 0.2 eV."}}, "run_times": {"this_property": ["Our DFT code, r²SCAN DFPT permittivity and Born charges with their ground state (12 atoms, 32 k-points, further k-points of its own for the field's response): 38 s on 16 vCPUs (AMD EPYC).", "Our DFT code, RPA@r²SCAN dielectric matrix at one q-point with its ground state (12 atoms, 1 k-point, 2,070 empty bands, 150 eV screening cutoff): 39 s on 16 vCPUs (AMD EPYC).", "Our DFT code, DD-RSH-CAM single point (12 atoms, 3×3×3 k-mesh): 4.0 min on 16 vCPUs (Intel Xeon).", "Our DFT code, DD-RSH-CAM's screened stand-in single point with band energies, 2 runs (12 atoms, 3×3×3 k-mesh): 4.1 min (bands at 1 k-point) and 4.6 min (bands at 4 k-points) on 16 vCPUs (AMD EPYC).", "Our DFT code, r²SCAN single point, 2 runs (12 atoms): 12 s (3×3×3 k-mesh) and 26 s (84 k-points) on 4 vCPUs (AMD EPYC).", "Our DFT code, r²SCAN single point with band energies, 2 runs (12 atoms, 3×3×3 k-mesh): 12 s (bands at 37 k-points) and 16 s (bands at 52 k-points) on 16 vCPUs (AMD EPYC).", "Our DFT code, r²SCAN single point with band energies (12 atoms, 3×3×3 k-mesh, bands at 10 k-points): 16 s on 4 vCPUs (AMD EPYC).", "Our DFT code, HSE06 single point with band energies, 2 runs (12 atoms, 3×3×3 k-mesh): 2.9 min (bands at 1 k-point) and 3.9 min (bands at 4 k-points) on 16 vCPUs (AMD EPYC).", "Our DFT code, r²SCAN single point with band energies (12 atoms, 36 k-points, bands at 4 k-points): 23 s on 4 vCPUs (AMD EPYC).", "Our DFT code, r²SCAN DFPT Γ-point phonons, permittivity and Born charges with their ground state (12 atoms, 32 k-points, further k-points of its own for the field's response): 67 s on 16 vCPUs (AMD EPYC).", "Our DFT code, r²SCAN DFPT Γ-point phonons with their ground state (12 atoms, 5×5×5 k-mesh): 1.8 min on 16 vCPUs (AMD EPYC).", "pydefect, finite-size charge corrections, 18 runs: 2 to 3 s each on 4 vCPUs, summing to 38 s.", "Its runs, timed or not, include those on the perfect crystal, and the semilocal search for the defect's structures."]}}